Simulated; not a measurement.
{"formula": "MgTe", "space_group": "R-3m", "property": "effective masses", "method": {"name": "r²SCAN+rVV10 without spin–orbit coupling or phonons, as the bare bands' conductivity masses, averaged over each edge's carriers at 300 K", "program": "The DFT code and BoltzTraP2 26.3.1", "known_error": "In our tests against HSE06 with spin–orbit coupling, r²SCAN's mean masses were 8% off for the electrons of 12 semiconductors and 13% off for the holes of nine, which were mostly too light."}, "notes": ["A carrier's mass is the harmonic mean over directions.", "The distance to the next band is the least at one k-point, among the states within 0.1 eV of the edge.", "Spin–orbit coupling on its heavy atoms can change the masses markedly.", "Coordinates of k are in the reciprocal axes of the conventional cell.", "The remaining notes are on the crystal's structure and ground state.", "The gap in r²SCAN+rVV10 is typically 20 to 30% too narrow, by our tests."], "caution": "Some of these results are doubtful; see the notes after them.", "structure": {"cell": {"a": 4.628, "c": 23.667}, "sites": [["Mg", "6c", 0, 0, 0.2113], ["Te", "6c", 0, 0, 0.0892]], "relaxed_in": "r²SCAN+rVV10", "starting_structure": "a calculated one from the Alexandria database"}, "values": {"electron_mass_mₑ": 0.47, "electron_masses_by_direction_mₑ": {"in the ab plane": 0.32, "along c": 10}, "electron_density_of_states_mass_mₑ": 3.0, "effective_density_of_conduction_states_at_300_K_per_cm3": 1.3e+20, "conduction_bottom_at": "Γ", "distance_to_the_next_conduction_band_eV": 0.32, "hole_mass_mₑ": 0.76, "hole_masses_by_direction_mₑ": {"in the ab plane": 3.4, "along c": 0.3}, "hole_density_of_states_mass_mₑ": 3.8, "effective_density_of_valence_states_at_300_K_per_cm3": 1.8e+20, "valence_top_at": "near k = (0.1, 0.1, 0)", "distance_to_the_next_valence_band_eV": 0.38}, "ground_state": {"method": "r²SCAN+rVV10", "program": "dft", "energy_above_hull_meV_per_atom": 93, "magnetic_order": "none"}, "notes_on_the_results": {"notes": ["With spin–orbit coupling the conduction bottom is at a point near k = (0, 0.51, 0.15), so the electrons' masses may differ from these.", "The remaining notes are on the crystal's structure and ground state.", "The crystal lies 93 meV per atom above another structure of this formula, a measured one (COD 1538744) in space group P6_3mc."]}, "run_times": {"this_property": ["r²SCAN+rVV10 single point with band energies, 5 runs (4 atoms, 64 k-points): from 4 s (bands at 2 k-points) to 15 s (bands at 251 k-points) on 4 vCPUs (AMD EPYC), summing to 50 s.", "r²SCAN+rVV10 single point with band energies, 2 runs (4 atoms, 64 k-points, bands at 320 k-points): 7 s each on 16 vCPUs (AMD EPYC).", "BoltzTraP2, band interpolation and Boltzmann transport (4 atoms, 5 bands, 775 irreducible k-points): 36 s on 4 vCPUs (AMD EPYC).", "Together these used 9.5 vCPU-minutes."]}}